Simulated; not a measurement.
{"formula": "K3TaPo3Se", "space_group": "R3m", "property": "refractive index and optical absorption", "method": {"name": "r²SCAN+rVV10 by independent particles, moved to HSE06's gap, without excitons, local fields, phonons or spin–orbit coupling", "program": "dft", "known_error": "In our tests on 54 crystals with direct gaps over 1.2 eV, it missed the refractive index measured below the gap by 3% on average, while Abbe numbers were about a quarter too high, and absorption near the edge was often only half the measured."}, "notes": ["If p, d or f levels of Po form a band edge, spin–orbit coupling mixes them, which can brighten a weak or forbidden transition, though not one that parity forbids, and can shrink the spread between polarisations.", "The onsets share the error of HSE06's gap. We have no test against measurement on compounds of Po or At, and in our tests on 56 of Tl, Pb or Bi, HSE06 without spin–orbit coupling missed the measured gap by 0.5 eV on average, and was usually too wide.", "Coordinates of k are in the reciprocal axes of the conventional cell.", "The remaining notes are on the crystal's structure and ground state.", "One compound that might be among its lowest competing phases, Ta₂₁Po₁₃ (structure by analogy, space group P6mm, with 136 atoms in its primitive cell), went uncalculated, so the energy above the hull may be too low.", "Nearly all the compounds of Po from which the hull is built are copies of like elements' compounds, so a missing competing phase is likelier than usual.", "Without spin–orbit coupling, the gap in r²SCAN+rVV10 of a compound of Pb, Bi or Po can be far wider than the real one, as it is in PbTe and Bi₂Te₃.", "With spin–orbit coupling a gap in r²SCAN+rVV10 is usually too narrow, so it needn't be nearer the real one than the gap without."], "caution": "Some of these results are doubtful; see the notes after them.", "values": {"refractive_index_at_long_wavelengths": 2.47, "electronic_permittivity": 6.1, "refractive_index_at_589_nm": 3.09, "refractive_index_at_589_nm_by_polarisation": {"across c": 3.25, "along c": 2.75}, "birefringence_at_long_wavelengths": 0.184, "birefringence_at_589_nm": 0.492, "abbe_number": null, "onset_of_direct_absorption_at_1_per_μm_eV": 1.64, "onset_above_band_gap_eV": 0.03, "onset_of_direct_absorption_at_10_per_μm_eV": 2.16, "direct_absorption_at_589_nm_per_μm": 7.9, "efficiency_of_an_ideal_solar_cell_0.5_μm_thick_by_direct_absorption_percent": 28.8}, "structure": {"cell": {"a": 12.155, "c": 7.19}, "sites": [["K", "9b", 0.1526, 0.8474, 0], ["Ta", "3a", 0, 0, 0.6299], ["Po", "9b", 0.1228, 0.8772, 0.5095], ["Se", "3a", 0, 0, 0.959]], "relaxed_in": "r²SCAN+rVV10", "starting_structure": "a guess, made by putting other elements into another crystal's structure, with its cell estimated from like compounds, by learned potentials and a fit to DFT's volumes"}, "ground_state": {"method": "r²SCAN+rVV10", "program": "dft", "energy_above_hull_meV_per_atom": 28, "magnetic_order": "none"}, "notes_on_the_results": {"notes": ["Every transition is moved up by 0.37 eV, which makes the least direct gap 1.61 eV, as in HSE06. That is also its band gap.", "The transition across r²SCAN+rVV10's least direct gap, at the zone-boundary point k = (0, 1, 0.5), is weak: its Kane energy 2|p|²/m is 0.95 eV, as a mean over polarisations (1.4 across c and 0.00 along c). That is summed over the 2 transitions within about 0.03 eV of the lowest. The first transition at that point whose mean Kane energy is 1 eV or more lies 0.44 eV higher.", "Some polarisation reaches 1 per μm at 1.62 eV, and at 2.06 eV all of them do, a spread of 0.43 eV. By axis, it is first reached at 1.62 eV across c and 2.06 eV along c.", "Up to 9 eV, the mean ε₂, smoothed by 0.1 eV, has peaks of 6.7 at 3.6 eV, 6.4 at 4.3 eV and 7.1 at 6.3 eV.", "Light of 589 nm lies above the direct gap, so the index there is the real part of a complex one, which we haven't tested and which can change fast with the wavelength. The mean index doesn't rise from 656 nm to 486, where it is 2.90 and 2.73, so it has no Abbe number.", "Sunlight (AM1.5G) offers 25.2 mA/cm² above the band gap of 1.61 eV, of which a film 500 nm thick on a mirror, with no reflection at its front, absorbs 23.9. With only the radiative loss of a perfect absorber with that gap, a film's efficiency would be 28.8%.", "Spin–orbit coupling, which is left out, narrows the least direct gap by 0.42 eV, and may move the onsets by as much. The absorption at 589 nm could then be much stronger. A solar cell's efficiency could be far from this one."]}, "run_times": {"this_property": ["HSE06 single point (8 atoms, 4×4×4 k-mesh): 26 s on 16 vCPUs (Intel Xeon).", "r²SCAN+rVV10 single point with independent-particle optics, 2 runs (8 atoms, 4×4×4 k-mesh): 41 s (1 k-point for the optics, 20 empty bands) and 8.0 min (57 empty bands, k·p interpolation between the k-points) on 4 vCPUs (Intel Xeon).", "Together these used 42 vCPU-minutes."]}}